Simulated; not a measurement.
{"formula": "BiU3N4", "space_group": "P4/mmm", "property": "optical response and colour of a metal", "method": {"name": "r²SCAN", "program": "dft", "known_error": "In our tests on 21 metals, its reflectance near 633 nm missed the measured one by 4 percentage points in the median, but by 19 to 28 in copper, TiN and AuAl₂, and in an earlier test by 38 in VN."}, "notes": ["The spectrum is that of independent particles, without local fields or spin–orbit coupling. The free electrons' damping isn't calculated, but taken as 0.1 eV. The transitions between bands are smeared by 0.1 eV, and their lifetimes, which would smooth peaks and dips, are left out.", "A reflectance is a flat surface's at normal incidence, and the colour is that of its mirror reflection in daylight. They and ε are means over polarisations. The film is free-standing and has that mean ε, and the sunlight is AM1.5G. The sphere is far smaller than the wavelength, and a value for a range is a mean over photon energy.", "These are the figures of the magnetic order that is given, and can change much with that order. The plasma energy and colour can be far off if the moments are false. Correlation, which makes the electrons of a narrow f band heavier, is left out, so the real plasma energies are probably lower. Its magnetic order, with its orbitals, has less symmetry than the structure, and so adds to any difference between polarisations. Domains, or warmth, would average that part out. r²SCAN misplaces the f levels of uranium, so the transitions from or to them are unreliable.", "The lowest plasmon is taken as the first energy at which ε₁ rises through zero with an ε₂ under 2, or under 5 if that zero is sharp. The strongest peak of energy loss can lie far higher. Over 8 eV ε₁ often grazes zero, so the plasmon can be many eV wide, and another zero could have counted. Its energy hasn't been tested against measurement.", "The remaining notes are on the crystal's structure and ground state.", "A partly filled 5f shell has several states in r²SCAN, and a calculation can end in one that is up to 0.1 eV per atom above the lowest, with another gap and another ranking of the magnetic orders. In our tests, r²SCAN's volumes for metals with moments on uranium ran from 4% too small to 7% too large. In our tests against measurement, r²SCAN bound U₂N₃ too strongly, by 0.12 to 0.15 eV per atom, though it had UN's formation energy right.", "DFT can miss strong correlation in the 5f bands of uranium, so the real states at the Fermi level may be quite different.", "r²SCAN can give a metal moments that are too large, or that the real one lacks, and can choose the wrong order."], "caution": "The crystal's structure or ground state is in some doubt; see the notes after the results.", "values": {"unscreened_plasma_energy_of_free_electrons_eV": 0.88, "least_unscreened_plasma_energy_over_polarisations_eV": 0.46, "polarisation_of_plasmon_and_onset": "across c", "lowest_plasmon_eV": 8.7, "interband_onset_eV": null, "reflectance_percent": {"450 nm": 41, "550 nm": 42, "633 nm": 43, "650 nm": 43}, "permittivity_at_633_nm": {"ε1": 9.6, "ε2": 14}, "interband_ε2": {"0.5 eV": 35, "0.75 eV": 28, "1 eV": 25, "1.25 eV": 15, "1.5 eV": 12, "2 eV": 14, "3 eV": 12, "5 eV": 7.4}, "colour_CIELAB": {"L*": 71, "a*": 0, "b*": 1, "C*": 1}, "sunlight_absorbed_by_an_opaque_piece_percent": 55, "daylight_through_a_10_nm_film_percent": 31, "width_of_hyperbolic_range_eV": 0.0, "absorption_of_a_small_sphere_in_water_um2_per_um3": {"400 to 700 nm": 13, "700 to 1350 nm": 5.9}, "mean_interband_ε2_from_800_to_2500_nm": 22}, "structure": {"cell": {"a": 3.847, "c": 9.198}, "sites": [["Bi", "1a", 0, 0, 0], ["U", "1b", 0, 0, 0.5], ["U", "2h", 0.5, 0.5, 0.2363], ["N", "4i", 0, 0.5, 0.3506]], "relaxed_in": "r²SCAN", "starting_structure": "a calculated one from the Alexandria database"}, "ground_state": {"method": "r²SCAN", "program": "dft", "energy_above_hull_meV_per_atom": 0, "magnetic_order": "ferrimagnetic", "kind_of_order_is_decided_in_this_method": false}, "notes_on_the_results": {"notes": ["The free electrons' plasma energy is 0.88 eV (1.0 across c and 0.5 along c). The plasmon is given for light polarised across c, where the crystal conducts best. That polarisation's ε₁ first rises through zero at 1.19 eV, but with an ε₂ of 19 that is too damped to count as a plasmon. The lowest zero that is sharp, or has little loss, is the plasmon at 8.70 eV.", "Up to 8 eV, the mean ε₂ of the transitions between bands has a local peak of 14 at 2.5 eV. For light polarised across c, the ε₂ of the transitions between bands is already over 1 at 0.3 eV, the lowest energy that is looked at, so no onset is given. A clear window, in which it stays under 1 just above the plasmon, is looked for only where the plasmon lies under 5 eV.", "The absorption of a small sphere of it in water has no strong, clear peak between 0.5 and 5 eV, but rises to 49 μm² per μm³ by 5 eV. The sphere's plasmon needs ε₁ near −3.5 and a small ε₂.", "From 6.68 eV to 7.19 eV, ε₁ is negative for one polarisation and positive for another, and that is the widest of several such stretches. But to count as hyperbolic it has to be larger in size than ε₂ in both, and no such range is 0.05 eV wide. Within that stretch it comes nearest at 7.04 eV, where ε is 0.80 + 5.2i across c and −0.83 + 5.5i along c.", "The remaining notes are on the crystal's structure and ground state.", "The ground state's moments on uranium are the spins alone, without the orbital moments that spin–orbit coupling brings. The real moments on uranium, and their order, may be quite different, and in many such metals they vanish.", "The magnetic order is undecided, since the lowest states are too close to rank with confidence.", "Spin–orbit coupling takes the ground state's density of states at the Fermi level from 0.33 to 0.46 per eV per atom."]}, "run_times": {"this_property": ["r²SCAN single point with independent-particle optics (8 atoms, 1,024 k-points, 77 empty bands, k·p interpolation between the k-points, spin-polarised): 6.1 min on 16 vCPUs (AMD EPYC)."]}}